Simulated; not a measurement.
{"formula": "Fr2PuO2Cl4", "space_group": "C2/m", "property": "magnetic ground state among collinear orders", "method": {"name": "r²SCAN+U (U = 1 eV on Pu)", "program": "dft", "known_error": "Our tests don't give its error for the magnetic order of a compound of Np or Pu, and it can choose the wrong order, or give one to a crystal that really has none."}, "notes": ["The moments are spins alone, and a site's is that within a sphere whose radius is about 0.4 of its atom's shortest bond.", "The values with spin–orbit coupling rest on a further run, with no atom moved and the spins started along c. All the others leave it out. A small change in an actinide's spin doesn't show that the coupling matters little.", "Nearly all the compounds of Fr from which the hull is built are copies of like elements' compounds, so a missing competing phase is likelier than usual.", "The moments on plutonium are the spins alone, without the orbital moment, which opposes the spin and is usually as large or larger. The real moments on plutonium, and their order, may be quite different, or they may vanish."], "caution": "Some of these results are doubtful; see the notes after them.", "values": {"magnetic_order": "ferromagnetic", "kind_of_order_is_decided_in_this_method": false, "net_moment_μB_per_formula_unit": 2.0, "magnetisation_T": 0.083, "site_moments_μB": {"Pu": 1.64, "O": -0.11}, "with_spin_orbit": {"sizes_of_spin_moments_μB": {"Pu": 1.52}, "net_spin_moment_μB_per_formula_unit": 1.88}, "without_it_on_the_same_k_points": {"sizes_of_spin_moments_μB": {"Pu": 1.64}, "net_spin_moment_μB_per_formula_unit": 2.0}}, "structure": {"cell": {"a": 12.184, "b": 7.847, "c": 5.951, "beta": 98.1}, "sites": [["Fr", "4i", 0.3394, 0, 0.6882], ["Pu", "2a", 0, 0, 0], ["O", "4i", 0.1087, 0, 0.2233], ["Cl", "8j", 0.0999, 0.2475, 0.793]], "relaxed_in": "r²SCAN+U (U = 1 eV on Pu)", "starting_structure": "a guess, made by putting other elements into another crystal's structure, with its cell estimated from like compounds, by learned potentials and a fit to DFT's volumes"}, "ground_state": {"method": "r²SCAN+U", "program": "dft", "energy_above_hull_meV_per_atom": 0}, "notes_on_the_results": {"notes": ["The lowest orders that were compared lie within 1 meV per magnetic atom of each other, so in this method the crystal would order only below about 10 K, if at all, unless other pairs of spins couple more strongly.", "The magnetic order is undecided, since the lowest states are too close to rank with confidence. One of them has opposed spins and no net moment, and the values are for another.", "This is the lowest state found from seven collinear starts. With the full k-points, and relaxed only where that promised a gain, the best other state, in which the share of Pu–Pu pairs that are opposed is all at 5.95 Å and all at 7.25 Å, lies within 0.1 meV per Pu of it. The gap depends on the order: in r²SCAN+U and on the same k-points, another state, with opposed spins and no net moment, has a gap that is 0.08 eV wider.", "The electrons with a U may settle in several states, and this is the lowest that a search found in this cell."]}}